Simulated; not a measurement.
{"formula": "GeTe", "space_group": "R3m", "property": "point defect", "of": {"defect": "B on Te's site"}, "method": {"name": "r²SCAN+rVV10 supercell at one k-point, searched from several starting structures in PBEsol, corrected for its size, and set against HSE06's band edges, with the energies of the states that are stable or nearly so from a larger supercell of 100 atoms", "program": "VASP 6.6.1, with our DFT code for the band edges and the permittivity, and pydefect 0.10.1 for the correction", "known_error": "This sort of defect wasn't checked systematically, but donors' levels deeper than 0.1 eV were 0.4 eV from measured ones on average, and anion vacancies' 0.6 eV; formation energies were 0.5 eV off for Schottky and Frenkel pairs, nearly all in halides, and a like calculation of neutral oxygen vacancies was 0.8 eV off; those tests had no larger supercell. This method failed a later check on impurities in Ge, which was that check's only host with a gap under 1 eV. It missed 7 of 21 measured levels, and we allowed at most a fifth. With each missed one put at a band edge, it was off by 24% of the gap on average, and a guess of mid-gap by 23%. That leaves out 9 more, which it hadn't settled or hadn't been run for."}, "notes": ["Charges from +1 to −3 were calculated, in a supercell of 50 atoms whose images lie 10.8 Å apart. There, at one mean-value k-point, away from Γ, VASP relaxed 31 defect structures with PBEsol, and then, with r²SCAN+rVV10, the best at each charge that the defect held. A relaxation stops, often at its first step in the second functional, once it is predicted to gain under 4 meV more in the first or 8 meV in the second, and that gain is counted. One that runs out of steps may have up to 50 meV left. The size correction (after Kumagai and Oba) uses a static permittivity of 39 to 104 by axis.", "Only the nearest neighbours are listed, so longer bonds may be left out.", "The remaining notes are on the crystal's structure and ground state.", "A real form can lie above another if it is made at high pressure or temperature. DFT can also misrank two forms, as r²SCAN puts rutile above anatase, and hcp Co above bcc.", "Without spin–orbit coupling, a narrow gap in r²SCAN+rVV10 of a compound of Sb, Te, Hg or Tl can be too wide as well as too narrow."], "caution": "Some of these results are doubtful; see the notes after them.", "structure": {"cell": {"a": 4.172, "c": 10.81}, "sites": [["Ge", "3a", 0, 0, 0], ["Te", "3a", 0, 0, 0.4677]], "relaxed_in": "r²SCAN+rVV10", "starting_structure": "a calculated one from the Materials Project"}, "values": {"host_band_gap_eV": 0.73, "stable_charges": [0, -1, -2, -3], "transition_levels": [{"charges": "0/-1", "above_valence_band_eV": 0.0, "below_conduction_band_eV": 0.72, "kind": "shallow acceptor"}, {"charges": "-1/-2", "above_valence_band_eV": 0.0, "below_conduction_band_eV": 0.72, "kind": "shallow acceptor"}, {"charges": "-2/-3", "above_valence_band_eV": 0.01, "below_conduction_band_eV": 0.72, "kind": "shallow acceptor"}], "formation_energy_with_fermi_level_at_valence_band_top_eV": {"0": 3.13, "-1": 3.13, "-2": 3.13, "-3": 3.14}, "formation_energy_with_fermi_level_in_mid_gap_eV": 2.05, "growth_for_these_energies": {"favours_the_defect": "most", "chemical_potentials_from_elements_at_0_K_eV": {"B": -0.02, "Te": -0.09}, "in_equilibrium_with": ["elemental Ge", "solid GeB₃ (structure by analogy)"]}}, "ground_state": {"method": "r²SCAN+rVV10", "program": "our DFT code", "energy_above_hull_meV_per_atom": 24, "magnetic_order": "none"}, "notes_on_the_results": {"notes": ["Aligned by the mean electrostatic potential, HSE06's valence-band top lies 0.09 eV below r²SCAN+rVV10's, and its conduction-band bottom 0.12 eV above r²SCAN+rVV10's, whose gap is 0.52 eV with the supercell's settings. These values leave out spin–orbit coupling, which narrows the ground state's gap by 0.08 eV. Unless it is said below, a deep level stays put while those edges move, so its depth changes by that edge's shift.", "With r²SCAN+rVV10, VASP also relaxed the states that are stable or nearly so in a larger supercell, of 100 atoms whose images lie 14.0 Å apart, and corrected them likewise. That changed their energies by −0.09 eV at −3. The results include those changes, while the structures and any other state's energy are the first cell's. Counting from the valence-band top, the first cell alone gave (0/−1) shallow, under 0.01 eV from the valence-band top by a hydrogen-like model; (−1/−2) shallow, under 0.01 eV from the valence-band top by a hydrogen-like model; (−2/−3) shallow, under 0.01 eV from the valence-band top by a hydrogen-like model.", "The level (0/−1) is shallow: no deeper state of its hole was found by a search that began in PBEsol, and a hydrogen-like model with a calculated band mass of 0.18 free-electron masses binds it by under 0.01 eV. The level (−1/−2) is shallow: no deeper state of its hole was found by a search that began in PBEsol, and a hydrogen-like model with a calculated band mass of 0.18 free-electron masses binds it by under 0.01 eV. The level (−2/−3) is shallow: no deeper state of its hole was found by a search that began in PBEsol, and a hydrogen-like model with a calculated band mass of 0.18 free-electron masses binds it by under 0.01 eV.", "At a charge of −3, it has 6 Ge at 2.27 to 2.46 Å, where Te had 6 Ge at 2.81 to 3.23 Å, and 6 Ge atoms have moved 0.6 to 0.8 Å towards the defect's site.", "At a charge of −1 it or the atoms near it can rearrange, but the best such structure that was found misses being stable by 0.47 eV where it comes nearest: it has 5 Ge at 2.16 to 3.40 Å, where Te had 6 Ge at 2.81 to 3.23 Å (of which 1 Ge is now 4.09 Å away), and lies 0.9 Å off the site, and 2 Ge atoms have moved 0.8 to 1.0 Å towards the defect's site.", "With the Fermi level at the valence-band top, the formation energy is 4.04 eV at a charge of +1. By these runs that charge is never stable, and in a larger cell the defect may not keep it.", "The functionals r²SCAN+rVV10, HSE06 and DD-RSH-CAM agree that this defect can turn negative (an acceptor level), and that it is stable at a charge of 0, −1, −2 and −3. A level counts here however deep it is, and needn't dope the crystal. Of the levels that can be compared, (−2/−3) differs most: r²SCAN+rVV10, HSE06 and DD-RSH-CAM make it shallow by the same hydrogen-like model, and differ by 1% of the gap. These results aren't independent: each hybrid starts from r²SCAN+rVV10's structures and spins and tries no other charge, and r²SCAN+rVV10 takes HSE06's band edges.", "The remaining notes are on the crystal's structure and ground state.", "The crystal lies 24 meV per atom above another structure of this formula, one from Alexandria in space group R-3m, whose strongest bonds, judged by their lengths, form layers."]}, "run_times": {"this_property": ["Our DFT code, r²SCAN single point, 2 runs (2 atoms): 4 s (9×9×9 k-mesh) and 7 s (196 k-points) on 4 vCPUs (Intel Xeon).", "Our DFT code, r²SCAN single point with band energies, 4 runs (2 atoms): from 4 s (432 k-points, bands at 45 k-points) to 12 s (432 k-points, bands at 249 k-points) on 4 vCPUs, summing to 24 s.", "Our DFT code, HSE06 single point with band energies (2 atoms, 7×7×7 k-mesh, bands at 8 k-points): 24 s on 16 vCPUs (AMD EPYC).", "Our DFT code, r²SCAN DFPT Γ-point phonons, permittivity and Born charges with their ground state (2 atoms, 9×9×9 k-mesh, 18×18×18 k-mesh for the density and further k-points of its own for the field's response): 2.0 min on 4 vCPUs (AMD EPYC).", "pydefect, finite-size charge corrections, 32 runs: 2 to 3 s each on 4 vCPUs (AMD EPYC), summing to 86 s.", "Its runs, timed or not, include those on the perfect crystal, and any on an element, but not those behind its hull of competing phases."]}}